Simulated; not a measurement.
{"formula": "Ti4Ta2Nb", "space_group": "P-1", "property": "plasma frequency and Fermi velocity", "method": {"name": "r²SCAN", "program": "The DFT code and BoltzTraP2 26.3.1", "known_error": "In our tests on 28 metals, its plasma frequencies missed the measured ones by 13% in the median and were mostly too high, most of all in the magnets Fe and FeSn, at 1.7 and 2.6 times the measured."}, "notes": ["The sums over the Fermi surface are at 300 K, without spin–orbit coupling. The plasma frequency is Drude's, unscreened. All electrons are taken to have one mean free path λ, which isn't calculated. Correlations that make electrons heavier are left out.", "These are the figures of the magnetic order that is given, and can change much with that order."], "caution": "Some of these results are doubtful; see the notes after them.", "structure": {"cell": {"a": 2.814, "b": 7.168, "c": 7.174, "alpha": 118.14, "beta": 95.84, "gamma": 99.22}, "sites": [["Ti", "2i", 0.208, 0.721, 0.1478], ["Ti", "2i", 0.4599, 0.5707, 0.7201], ["Ta", "2i", 0.1313, 0.8589, 0.577], ["Nb", "1a", 0, 0, 0]], "relaxed_in": "r²SCAN", "starting_structure": "a calculated one from the Alexandria database"}, "values": {"plasma_frequency_eV": 3.05, "rms_fermi_velocity_1e5_m_per_s": 2.12, "resistivity_times_mean_free_path_1e-16_ohm_m2": 12.3, "lowest_plasma_frequency_eV": 2.83, "highest_plasma_frequency_eV": 3.24, "resistivity_times_mean_free_path_along_best_axis_1e-16_ohm_m2": 10.8, "resistivity_times_mean_free_path_along_worst_axis_1e-16_ohm_m2": 14.5}, "ground_state": {"method": "r²SCAN", "program": "dft", "energy_above_hull_meV_per_atom": 69, "magnetic_order": "antiferromagnetic"}, "notes_on_the_results": {"notes": ["The plasma frequency is 3.24 eV at 28° from the normal to the bc plane, 3.07 at 17° from [1−11] and 2.83 at 18° from [011], with a root mean square of 3.05. On their own k-mesh, these sums have 1.40 states per eV and atom at the Fermi level.", "The resistivity times λ is 10.8 × 10⁻¹⁶ Ω m² at 24° from the normal to the bc plane, 12.2 at 10° from [1−11] and 14.5 at 14° from [011], with a harmonic mean of 12.3.", "These figures aren't quite converged: between the two densest k-meshes that were used, the lowest, the middle and the highest plasma frequency differ by 0.07, 0.09 and 0.12 eV, and their root mean square by 3%.", "A check of the slopes at some points suggests that the interpolation makes the plasma frequency about 4% too low.", "The remaining notes are on the crystal's structure and ground state.", "DFT often gives a metal weak moments that the real one lacks, so this one's may not be real."]}, "run_times": {"this_property": ["r²SCAN single point with band energies, 35 runs (14 atoms, 420 k-points, spin-polarised): from 78 s (bands at 504 k-points) to 2.6 min (bands at 320 k-points) on 16 vCPUs (AMD EPYC), summing to 63 min.", "BoltzTraP2, band interpolation and Boltzmann transport, 3 runs (14 atoms): from 8 s (28 bands, 162 irreducible k-points) to 11 s (30 bands, 1,251 irreducible k-points) on 4 vCPUs, summing to 27 s.", "BoltzTraP2, band interpolation and Boltzmann transport, 2 runs (14 atoms, 30 bands): 45 s (3,530 irreducible k-points) and 4.7 min (10,202 irreducible k-points) on 32 vCPUs (AMD EPYC).", "Together these used 20 vCPU-hours."]}}